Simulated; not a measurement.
{"formula": "CrSn2O5", "space_group": "P-1", "property": "magnetic moments under pressure", "method": {"name": "r²SCAN+U (U = 1 eV on Cr), from cells of slightly less and more volume with the shape and atoms relaxed, at 0 K", "program": "dft", "known_error": "In our tests of r²SCAN on three strongly magnetic metals, the net moment's fall with pressure was within 12% of the measured one in two of them, but three times too small in YFe₂, and in 29 crystals whose d ln m/d ln V was 1 or more, another meta-GGA found no magnetic order in half, and typically differed by a factor of two in the rest."}, "notes": ["The values leave out spin–orbit coupling.", "The remaining notes are on the crystal's structure and ground state.", "r²SCAN+U can choose the wrong magnetic order, or give one to a crystal that really has none.", "With a U, an order of the d orbitals can distort a crystal far more than it really does."], "caution": "The crystal's structure or ground state is in some doubt; see the notes after the results.", "values": {"log_moment_slope_with_log_volume": 0.27, "hydrostatic_bulk_modulus_GPa": 152}, "structure": {"cell": {"a": 5.45, "b": 5.788, "c": 7.447, "alpha": 107.42, "beta": 94.76, "gamma": 114.88}, "sites": [["Cr", "1a", 0, 0, 0], ["Cr", "1b", 0, 0, 0.5], ["Sn", "2i", 0.3609, 0.7314, 0.2777], ["Sn", "2i", 0.3641, 0.7373, 0.783], ["O", "2i", 0.0196, 0.3668, 0.1611], ["O", "2i", 0.2334, 0.0085, 0.2327], ["O", "2i", 0.2657, 0.8409, 0.5479], ["O", "2i", 0.3426, 0.3728, 0.6472], ["O", "2i", 0.4322, 0.1725, 0.9373]], "relaxed_in": "r²SCAN+U (U = 1 eV on Cr)", "starting_structure": "a calculated one from the Open Quantum Materials Database"}, "ground_state": {"method": "r²SCAN+U", "program": "dft", "energy_above_hull_meV_per_atom": 206, "magnetic_order": "antiferromagnetic"}, "notes_on_the_results": {"notes": ["With 2% less and more volume (steps of 0.02 in ln V), and the shape and atoms relaxed, in the same magnetic order, the pressure changes by +3.19 and −2.91 GPa, which is a bulk modulus of 152 GPa. Each 1% of volume changes a by 0.41%, b by 0.18% and c by 0.48%, and the angles too.", "The integral of the spin density's size, which is 0.49 μB per atom, changes by −0.55% when squeezed and by +0.52% when stretched, so d ln m/d ln V is 0.27.", "The remaining notes are on the crystal's structure and ground state.", "The crystal's relaxation began in space group C2/c with 16 atoms in the primitive cell, and didn't keep that symmetry.", "The ground state's Fermi level lies about 1.0 eV above a gap of about 0.4 eV, with 4 electrons between them for every 32 atoms.", "The crystal comes out as a metal with its U, which suits insulators: a U favours moments, and an order of charges or orbitals that would open a gap can be missed."]}, "run_times": {"this_property": ["r²SCAN+U relaxation in a fixed cell, 9 runs (32 atoms, 240 k-points, spin-polarised): from 2.7 min (3 steps) to 4.4 min (5 steps) on 16 vCPUs (AMD EPYC), summing to 32 min."]}}